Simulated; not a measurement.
{"formula": "Fr2LiAmI6", "space_group": "Fm-3m", "property": "Bader charges", "method": {"name": "r²SCAN+rVV10, with Bader's analysis of the density", "program": "our DFT code", "known_error": "In our tests on over 100 crystals, our DFT code's and VASP's mean charges of an element differed by 0.01 e in the median, and by about 0.3 e at most, in perchlorates, where our DFT code's match a calculation with all the electrons."}, "notes": ["A Bader charge is not an oxidation state: in a salt it's usually smaller, and in an alloy it also counts how the atoms share the space.", "Our own script averages the atoms' charges, and gives any maximum of the density on a bond between two like atoms of a non-metal or metalloid to those atoms.", "The values leave out spin–orbit coupling.", "The remaining notes are on the crystal's structure and ground state.", "Nearly all the compounds of Am and Fr from which the hull is built are copies of like elements' compounds, so a missing competing phase is likelier than usual.", "A partly filled 5f shell has several states in r²SCAN, and a calculation can end in one that is up to 0.1 eV per atom above the lowest, with another gap and another ranking of the magnetic orders. In our tests against measurement, r²SCAN bound trivalent americium too weakly, by about 0.8 eV for each Am atom, and tetravalent by 0.4. So it can make americium divalent where it really isn't.", "The ground state's moments on americium are the spins alone, without the orbital moments that spin–orbit coupling brings. In trivalent americium, the usual kind, the orbital moment cancels the spin, so americium may really have no moment.", "r²SCAN puts the filled 5f levels of americium too high and the empty ones too low, so the real gap may be much wider than r²SCAN's, as it was by 1.5 to 2 eV in our tests of three dioxides.", "The ground state's two gaps alone don't show whether spin–orbit coupling has inverted the bands.", "r²SCAN+rVV10 can choose the wrong magnetic order, or give one to a crystal that really has none."], "caution": "The crystal's structure or ground state is in some doubt; see the notes after the results.", "values": {"mean_charges_e": {"Fr": 0.85, "Li": 0.91, "Am": 1.7, "I": -0.72}, "mean_basin_volumes_Å3": {"Fr": 47.0, "Li": 4.1, "Am": 21.8, "I": 51.9}}, "structure": {"cell": {"a": 11.996}, "sites": [["Fr", "8c", 0.25, 0.25, 0.25], ["Li", "4a", 0, 0, 0], ["Am", "4b", 0.5, 0.5, 0.5], ["I", "24e", 0.2448, 0, 0]], "relaxed_in": "r²SCAN+rVV10", "starting_structure": "a guess, made by putting other elements into another crystal's structure, with its cell estimated from like compounds, by learned potentials and a fit to DFT's volumes"}, "ground_state": {"method": "r²SCAN+rVV10", "program": "our DFT code", "energy_above_hull_meV_per_atom": 0, "magnetic_order": "ferromagnetic", "kind_of_order_is_decided_in_this_method": false}, "notes_on_the_results": {"notes": ["The remaining notes are on the crystal's structure and ground state.", "The magnetic order is undecided, since the lowest states are too close to rank with confidence.", "A distortion to a lower symmetry strains the crystal by up to 1.3% and shifts atoms by up to 0.01 Å, which is averaged out in the structure that is given."]}, "run_times": {"this_property": ["Our DFT code, r²SCAN+rVV10 single point with Bader charges (10 atoms, 98 k-points, spin-polarised): 42 s on 16 vCPUs (Intel Xeon)."]}}